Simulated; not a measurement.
{"material": "P6₃/mmc PtSn(10-10) on P6₃/mmc Ti₂AlC(0001)", "family": "joints between two conductors", "design": {"substrate": "Ti2AlC", "film": "PtSn", "fit": 1}, "method": "One abrupt interface between two stoichiometric slabs in vacuum, at 0 K, with the film strained to the substrate. Indices are on the axes of each space group's standard setting. Each crystal was relaxed beforehand in r²SCAN+rVV10 in VASP. The learned potential PET-MAD ranked its faces and endings, and with D3 chose the arrangement, and but for magnetic metals and some other magnets set the film's thinning and inner displacements and each slab's far face, which DFT holds as they are. r²SCAN+rVV10 in our DFT code (PAW, 480 eV, dipole correction) relaxed up to 6 Å on each side of the interface, and the same atoms of each slab alone, for up to three pairs of endings. The values are those of the pair with the highest work of separation less the cost of its two cuts, which is the potential's less what the bare slabs gain in DFT.", "check_against_measurements": {"summary": "The works were compared with published values for 30 pairs. The 6 pairs of solid elements, whose values rest on estimated surface energies, were 0.27 J/m² off (root mean square), but the 24 of a metal on a carbide, nitride or boride, mostly measured as liquid drops and then raised by 28% (the median by which the solid metals' calculated surface energies exceed their liquids' measured surface tensions), were 1.3 J/m² too high on average, and their differences hardly beat predicting none (1.15 against 1.26 J/m²). The work functions of 41 faces, nearly all of elements, were 0.31 eV off, and 0.11 eV too low on average. Works between other compounds, and the distance, are unchecked. About a fifth of the library was added after this comparison: most of its magnets, ordered alloys and semimetals, every crystal of over 24 atoms, and those with Pr, Nd or a noble gas.", "properties": {"work of separation": {"bar": "missed, with an error in a change of 1.18 J/m², against a bar of 0.45 and 1.44 for predicting no change", "least_change_taken_as_resolved": "1.45 J/m²"}, "contact potential": {"bar": "missed, with an error in a change of 0.41 eV, against a bar of 0.30 and 0.82 for predicting no change", "least_change_taken_as_resolved": "0.45 eV"}}}, "warnings": ["Nothing tests how far the two crystals would react in time, or whether this interface could be grown. Other faces, endings or oxygen contents can give very different values."], "caution": "Some of these results are doubtful; see the notes after them.", "substrate": {"formula": "Ti2AlC", "space_group": "P6_3/mmc", "lattice_lengths_A": [3.052, 3.052, 13.682], "face": "(0001)", "cells_in_the_ending": 1, "outer_planes_before_relaxing": "Ti, C at 1.1 Å, Ti at 2.3 Å", "on_the_relaxed_bare_face": "each element's outermost atom lies at a depth of 0.0 Å for Ti, 1.1 Å for C and 4.6 Å for Al", "bare_work_function_eV": 4.82}, "film": {"formula": "PtSn", "space_group": "P6_3/mmc", "lattice_lengths_A": [4.128, 4.128, 5.466], "face": "(10-10)", "cells_in_the_ending": 1, "outer_planes_before_relaxing": "Sn, Pt₂ at 1.2 Å, Sn at 2.4 Å", "on_the_relaxed_bare_face": "each element's outermost atom lies at a depth of 0.0 Å for Sn and 1.2 Å for Pt", "note": "The lattice lengths are the unstrained crystal's, and the bare levels the strained film's.", "bare_work_function_eV": 4.54}, "fit": "3 cells of PtSn(10-10) on 8 of Ti₂AlC(0001), with [0001] along [1-100], in 64.5 Å² and 112 atoms; the film is strained by −1.4% and −3.3% in the plane and +2.6% along its normal", "values": {"work_of_separation_J_per_m2": 3.51, "shortest_distance_across_A": 2.58, "contact_potential_eV": -0.27}, "standard_errors": {}, "definitions": {"work_of_separation_J_per_m2": "The energy to part the interface into two relaxed slabs, with the film still strained.", "shortest_distance_across_A": "The shortest distance between an atom of the substrate and one of the film.", "contact_potential_eV": "The film's work function less the substrate's, on the bare faces that join."}, "search": ["the learned potential PET-MAD, with D3's dispersion, relaxed 32 placings of 2 pairs of endings, and has a work of separation of 3.59 J/m² for this one", "Ti₂AlC ends, before relaxing and in one cell of its face, in Ti, C at 1.1 Å, Ti at 2.3 Å", "PtSn ends, before relaxing and in one cell of its face, in Sn, Pt₂ at 1.2 Å, Sn at 2.4 Å"], "other_endings": ["in the same DFT with Ti₂AlC ending in Al, Ti at 2.3 Å, which ranks 1.33 J/m² behind: contact potential +0.25 eV and work of separation 2.21 J/m², with a bare work function of 4.29 eV for Ti₂AlC and Pt–Al nearest across (its joined cell's furthest atom, of Pt, moved 1.59 Å; less sure, for a rearranged joined cell)"], "bonding": "shortest distance across 2.58 Å (Pt–Ti, the film's atom first); contacts within 1.17 times their covalent radii and 0.7 Å of both atoms' shortest: Pt–Ti 24.8 per nm² at 2.58–3.34 Å, Sn–Ti 15.5 per nm² at 2.75–3.43 Å", "structure": {"cell_A": [[0.0, 5.286, 0.0], [-12.208, 0.0, 0.0], [0.0, 0.0, 40.32]], "symbols": "Al Ti C Ti Al Ti C Ti Al Ti C Ti Al Ti C Ti Al Ti C Ti Al Ti C Ti Al Ti C Ti Al Ti C Ti Al Ti C Ti Al Ti C Ti Al Ti C Ti Al Ti C Ti Al Ti C Ti Al Ti C Ti Al Ti C Ti Al Ti C Ti Sn Pt Pt Sn Sn Pt Pt Sn Sn Pt Pt Sn Sn Pt Pt Sn Sn Pt Pt Sn Sn Pt Pt Sn Sn Pt Pt Sn Sn Pt Pt Sn Sn Pt Pt Sn Sn Pt Pt Sn Sn Pt Pt Sn Sn Pt Pt Sn", "substrate_atoms": 64, "positions_from_the_learned_potential_A": [[-9.15, 1.76, 6.9], [-7.63, 0.88, 9.13], [-9.15, 5.29, 10.29], [-9.15, 1.76, 11.44], [-7.63, 0.88, 13.69], [-9.16, 1.76, 15.97], [-9.14, 0.03, 17.13], [-7.61, 0.9, 18.37], [-10.68, 4.4, 6.9], [-9.15, 3.52, 9.13], [-10.68, 2.64, 10.29], [-10.68, 4.4, 11.44], [-9.16, 3.52, 13.69], [-10.69, 4.41, 15.99], [-10.68, 2.64, 17.13], [-9.1, 3.57, 18.21], [-6.1, 1.76, 6.9], [-4.58, 0.88, 9.13], [-6.1, 5.29, 10.29], [-6.1, 1.76, 11.44], [-4.58, 0.88, 13.69], [-6.14, 1.77, 15.91], [-6.12, 0.02, 17.05], [-4.57, 0.86, 18.09], [-7.62, 4.4, 6.9], [-6.1, 3.52, 9.13], [-7.63, 2.64, 10.29], [-7.63, 4.4, 11.44], [-6.1, 3.52, 13.69], [-7.65, 4.43, 15.93], [-7.63, 2.64, 17.08], [-6.09, 3.57, 18.15], [-3.05, 1.76, 6.9], [-1.52, 0.88, 9.13], [-3.05, 5.29, 10.29], [-3.05, 1.76, 11.44], [-1.53, 0.88, 13.69], [-3.01, 1.74, 15.91], [-3.03, 5.26, 17.05], [-1.54, 0.85, 18.34], [-4.57, 4.4, 6.9], [-3.05, 3.52, 9.13], [-4.58, 2.64, 10.29], [-4.58, 4.4, 11.44], [-3.05, 3.52, 13.69], [-4.58, 4.41, 15.87], [-4.59, 2.64, 16.97], [-3.12, 3.5, 18.15], [-12.2, 1.76, 6.9], [-10.68, 0.88, 9.13], [-12.21, 5.29, 10.29], [-12.21, 1.76, 11.44], [-10.68, 0.88, 13.69], [-12.21, 1.74, 15.98], [-0.02, 5.26, 17.16], [-10.7, 0.88, 18.28], [-1.52, 4.4, 6.9], [-12.21, 3.52, 9.13], [-1.52, 2.64, 10.29], [-1.52, 4.4, 11.44], [0.0, 3.52, 13.69], [-1.5, 4.38, 15.96], [-1.52, 2.61, 17.13], [-12.2, 3.47, 18.32], [-7.14, 0.02, 33.42], [-9.17, 3.97, 32.26], [-9.17, 1.36, 32.27], [-11.21, 2.66, 31.04], [-9.17, 0.02, 29.91], [-7.14, 3.98, 28.66], [-7.14, 1.34, 28.65], [-9.17, 2.66, 27.41], [-7.13, 0.01, 26.27], [-9.16, 3.97, 25.04], [-9.25, 1.33, 24.93], [-11.23, 2.74, 23.59], [-9.25, 5.11, 22.62], [-7.47, 4.1, 20.29], [-7.29, 1.25, 21.64], [-9.51, 2.18, 20.56], [-11.21, 0.02, 33.42], [-1.03, 3.97, 32.26], [-1.03, 1.36, 32.27], [-3.07, 2.66, 31.04], [-1.03, 0.02, 29.91], [-11.21, 3.98, 28.66], [-11.21, 1.34, 28.65], [-1.03, 2.66, 27.41], [-11.2, 0.01, 26.27], [-1.06, 4.01, 24.93], [-1.0, 1.38, 25.08], [-3.04, 2.59, 23.7], [-0.82, 0.23, 22.68], [-11.22, 4.19, 21.12], [-12.17, 1.54, 20.41], [-1.75, 3.79, 20.58], [-3.07, 0.02, 33.42], [-5.1, 3.97, 32.26], [-5.1, 1.36, 32.27], [-7.14, 2.66, 31.04], [-5.1, 0.02, 29.91], [-3.07, 3.98, 28.66], [-3.07, 1.34, 28.65], [-5.1, 2.66, 27.41], [-3.07, 0.01, 26.27], [-5.07, 3.96, 24.97], [-5.09, 1.34, 25.07], [-7.14, 2.65, 23.83], [-5.09, 0.05, 22.7], [-4.41, 4.69, 20.22], [-2.81, 1.43, 21.25], [-5.24, 2.21, 20.42]], "relaxed_positions_A": [[-9.15, 1.76, 6.9], [-7.63, 0.88, 9.13], [-9.15, 5.29, 10.29], [-9.15, 1.76, 11.44], [-7.63, 0.88, 13.69], [-9.15, 1.78, 15.97], [-9.14, 0.05, 17.15], [-7.6, 0.91, 18.34], [-10.68, 4.4, 6.9], [-9.15, 3.52, 9.13], [-10.68, 2.64, 10.29], [-10.68, 4.4, 11.44], [-9.16, 3.52, 13.69], [-10.67, 4.42, 15.97], [-10.67, 2.65, 17.13], [-9.1, 3.59, 18.23], [-6.1, 1.76, 6.9], [-4.58, 0.88, 9.13], [-6.1, 5.29, 10.29], [-6.1, 1.76, 11.44], [-4.58, 0.88, 13.69], [-6.11, 1.77, 15.93], [-6.11, 0.03, 17.09], [-4.54, 0.85, 18.16], [-7.62, 4.4, 6.9], [-6.1, 3.52, 9.13], [-7.63, 2.64, 10.29], [-7.63, 4.4, 11.44], [-6.1, 3.52, 13.69], [-7.63, 4.44, 15.94], [-7.62, 2.65, 17.1], [-6.09, 3.57, 18.2], [-3.05, 1.76, 6.9], [-1.52, 0.88, 9.13], [-3.05, 5.29, 10.29], [-3.05, 1.76, 11.44], [-1.53, 0.88, 13.69], [-3.02, 1.75, 15.93], [-3.02, 5.27, 17.08], [-1.5, 0.87, 18.32], [-4.57, 4.4, 6.9], [-3.05, 3.52, 9.13], [-4.58, 2.64, 10.29], [-4.58, 4.4, 11.44], [-3.05, 3.52, 13.69], [-4.57, 4.41, 15.91], [-4.57, 2.63, 17.03], [-3.11, 3.5, 18.2], [-12.2, 1.76, 6.9], [-10.68, 0.88, 9.13], [-12.21, 5.29, 10.29], [-12.21, 1.76, 11.44], [-10.68, 0.88, 13.69], [-12.2, 1.76, 15.97], [0.01, 5.28, 17.13], [-10.71, 0.88, 18.3], [-1.52, 4.4, 6.9], [-12.21, 3.52, 9.13], [-1.52, 2.64, 10.29], [-1.52, 4.4, 11.44], [0.0, 3.52, 13.69], [-1.5, 4.39, 15.96], [-1.52, 2.62, 17.13], [-12.19, 3.5, 18.28], [-7.25, -0.06, 33.46], [-9.29, 3.89, 32.3], [-9.29, 1.29, 32.3], [-11.32, 2.58, 31.08], [-9.28, -0.06, 29.94], [-7.25, 3.9, 28.7], [-7.25, 1.26, 28.69], [-9.28, 2.58, 27.45], [-7.25, -0.06, 26.3], [-9.29, 3.91, 25.08], [-9.34, 1.26, 25.03], [-11.34, 2.62, 23.68], [-9.41, 5.07, 22.62], [-7.48, 4.1, 20.3], [-7.41, 1.23, 21.66], [-9.55, 2.28, 20.6], [-11.32, -0.06, 33.46], [-1.15, 3.89, 32.3], [-1.15, 1.29, 32.3], [-3.18, 2.58, 31.08], [-1.15, -0.06, 29.94], [-11.32, 3.9, 28.7], [-11.32, 1.26, 28.69], [-1.15, 2.58, 27.45], [-11.32, -0.06, 26.3], [-1.16, 3.96, 24.91], [-1.15, 1.31, 25.14], [-3.14, 2.49, 23.61], [-0.81, 0.25, 22.64], [-11.18, 4.59, 20.54], [-12.13, 1.86, 20.51], [-1.77, 3.95, 20.56], [-3.18, -0.06, 33.46], [-5.22, 3.89, 32.3], [-5.22, 1.29, 32.3], [-7.25, 2.58, 31.08], [-5.22, -0.06, 29.94], [-3.18, 3.9, 28.7], [-3.18, 1.26, 28.69], [-5.22, 2.58, 27.45], [-3.18, -0.06, 26.3], [-5.17, 3.88, 25.06], [-5.18, 1.25, 25.06], [-7.26, 2.61, 23.86], [-5.42, -0.17, 22.74], [-4.48, 4.66, 20.33], [-2.69, 1.44, 20.72], [-5.27, 2.17, 20.52]], "largest_force_eV_per_A": 0.038}, "notes_on_the_results": {"warnings": ["The joined cell has rearranged, moving an atom of Pt in PtSn by 1.8 Å, and another search could end elsewhere."]}, "run_times": ["structure search with the learned potential PET-MAD and D3 (112 atoms): 232 s on 16 vCPUs (AMD EPYC).", "r²SCAN+rVV10 relaxation of a slab in our DFT code, 5 runs (48 to 112 atoms): 47 to 382 s each on 16 vCPUs (AMD EPYC, Intel Xeon).", "r²SCAN+rVV10 single point of a slab in our DFT code, 5 runs (48 to 112 atoms): 43 to 397 s each on 16 vCPUs (AMD EPYC, Intel Xeon)."]}